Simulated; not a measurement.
{"formula": "LaMg2Ru", "space_group": "Pnma", "property": "optical response and colour of a metal", "method": {"name": "r²SCAN", "program": "our DFT code", "known_error": "In our tests on 21 metals, its reflectance near 633 nm missed the measured one by 4 percentage points in the median, but by 19 to 28 in copper, TiN and AuAl₂, and in an earlier test by 38 in VN."}, "notes": ["The spectrum is that of independent particles, without local fields or spin–orbit coupling. The free electrons' damping isn't calculated, but taken as 0.1 eV. The transitions between bands are smeared by 0.1 eV, and their lifetimes, which would smooth peaks and dips, are left out.", "A reflectance is a flat surface's at normal incidence, and the colour is that of its mirror reflection in daylight. They and ε are means over polarisations. The film is free-standing and has that mean ε, and the sunlight is AM1.5G. The sphere is far smaller than the wavelength, and a value for a range is a mean over photon energy.", "r²SCAN misplaces the f levels of La, so the transitions from or to them are unreliable.", "The lowest plasmon is taken as the first energy at which ε₁ rises through zero with an ε₂ under 2, or under 5 if that zero is sharp. The strongest peak of energy loss can lie far higher. Over 8 eV ε₁ often grazes zero, so the plasmon can be many eV wide, and another zero could have counted. Its energy hasn't been tested against measurement."], "values": {"unscreened_plasma_energy_of_free_electrons_eV": 2.67, "least_unscreened_plasma_energy_over_polarisations_eV": 2.46, "polarisation_of_plasmon_and_onset": "along b", "lowest_plasmon_eV": 10.34, "interband_onset_eV": null, "reflectance_percent": {"450 nm": 52, "550 nm": 53, "633 nm": 50, "650 nm": 50}, "permittivity_at_633_nm": {"ε1": 4.6, "ε2": 19}, "interband_ε2": {"0.5 eV": 54, "0.75 eV": 24, "1 eV": 30, "1.25 eV": 22, "1.5 eV": 18, "2 eV": 19, "3 eV": 13, "5 eV": 5.0}, "colour_CIELAB": {"L*": 77, "a*": -2, "b*": 0, "C*": 2}, "sunlight_absorbed_by_an_opaque_piece_percent": 46, "daylight_through_a_10_nm_film_percent": 22, "width_of_hyperbolic_range_eV": 0.0, "absorption_of_a_small_sphere_in_water_um2_per_um3": {"400 to 700 nm": 16, "700 to 1350 nm": 6.2}, "mean_interband_ε2_from_800_to_2500_nm": 27}, "structure": {"cell": {"a": 7.508, "b": 8.385, "c": 5.977}, "sites": [["La", "4c", 0.0569, 0.25, 0.0999], ["Mg", "8d", 0.1573, 0.0657, 0.6145], ["Ru", "4c", 0.3383, 0.25, 0.9268]], "relaxed_in": "r²SCAN", "starting_structure": "a guess, made by putting other elements into another crystal's structure, and relaxing or resizing it with learned potentials"}, "ground_state": {"method": "r²SCAN", "program": "our DFT code", "energy_above_hull_meV_per_atom": 0, "magnetic_order": "none"}, "notes_on_the_results": {"notes": ["The free electrons' plasma energy is 2.67 eV (2.6 along a, 2.9 along b and 2.5 along c). The plasmon is given for light polarised along b, where the crystal conducts best. That polarisation's ε₁ first rises through zero at 1.34 eV, but with an ε₂ of 14 that is too damped to count as a plasmon. The lowest zero that is sharp, or has little loss, is the plasmon at 10.34 eV.", "For light polarised along b, the ε₂ of the transitions between bands is already over 1 at 0.3 eV, the lowest energy that is looked at, so no onset is given. A clear window, in which it stays under 1 just above the plasmon, is looked for only where the plasmon lies under 5 eV.", "At 633 nm, depending on the polarisation, it reflects 53% along a, 48% along b and 49% along c, a contrast of 5 points.", "The absorption of a small sphere of it in water has no strong, clear peak between 0.5 and 5 eV, but rises to 107 μm² per μm³ by 5 eV. The sphere's plasmon needs ε₁ near −3.5 and a small ε₂.", "From 0.66 eV to 1.34 eV, ε₁ is negative for one polarisation and positive for another, and that is the widest of several such stretches. But to count as hyperbolic it has to be larger in size than ε₂ in both, and no such range is 0.05 eV wide. Within that stretch it comes nearest at 0.86 eV, where ε is 18 + 24i along a, −14 + 18i along b and 15 + 29i along c.", "The remaining notes are on the crystal's structure and ground state.", "An estimate puts this formula's other structure higher. It rests on a stored DFT result in ABINIT's r²SCAN, shifted by a fit to the scale of our DFT code's r²SCAN. Only the shift depends on a structure that a learned potential relaxed."]}, "run_times": {"this_property": ["Our DFT code, r²SCAN single point with independent-particle optics (16 atoms, 160 k-points, 80-point k-mesh for the optics, 269 bands, k·p interpolation between the k-points): 3.3 min on 4 vCPUs (Intel Xeon)."]}}